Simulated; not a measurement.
{"formula": "Cu3Au4Al2", "space_group": "C2/m", "property": "Bader charges", "method": {"name": "r²SCAN, with Bader's analysis of the density", "program": "our DFT code", "known_error": "In our tests on over 100 crystals, our DFT code's and VASP's mean charges of an element differed by 0.01 e in the median, and by about 0.3 e at most, in perchlorates, where our DFT code's match a calculation with all the electrons."}, "notes": ["Sites are numbered by element in the order of the structure's list, and are given only where an element's atoms differ by 0.05 e or more.", "A Bader charge is not an oxidation state: in a salt it's usually smaller, and in an alloy it also counts how the atoms share the space.", "Our own script averages the atoms' charges, and gives any maximum of the density on a bond between two like atoms of a non-metal or metalloid to those atoms.", "Electrons between the atoms, as in an electride, count as an atom's unless the density has a maximum there.", "The values leave out spin–orbit coupling."], "values": {"mean_charges_e": {"Cu": 0.14, "Au": -1.03, "Al": 1.85}, "charges_of_unlike_sites_e": {"Cu1": 0.27, "Cu2": 0.07}, "mean_basin_volumes_Å3": {"Cu": 12.0, "Au": 20.8, "Al": 6.8}}, "structure": {"cell": {"a": 8.222, "b": 4.044, "c": 8.159, "beta": 101.45}, "sites": [["Cu", "2a", 0, 0, 0], ["Cu", "4i", 0.3376, 0, 0.454], ["Au", "4i", 0.0157, 0, 0.3325], ["Au", "4i", 0.3362, 0, 0.1129], ["Al", "4i", 0.3234, 0, 0.771]], "relaxed_in": "r²SCAN", "starting_structure": "a calculated one from the Alexandria database"}, "ground_state": {"method": "r²SCAN", "program": "our DFT code", "energy_above_hull_meV_per_atom": 16, "magnetic_order": "none"}, "run_times": {"this_property": ["Our DFT code, r²SCAN single point with Bader charges (9 atoms, 720 k-points): 16 s on 16 vCPUs (AMD EPYC)."]}}